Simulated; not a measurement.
{"formula": "Ce2ThS5", "space_group": "Pnma", "property": "orbital make-up of the electronic states", "method": {"name": "r²SCAN, with Löwdin's projections of the states", "program": "our DFT code", "known_error": "In our tests on 61 crystals, our DFT code and VASP agreed within 0.05 eV on a centre and 1 point on a share nine times in ten, but another choice of orbitals often changes a share by 10 to 60% of itself, and typically moves a centre by 0.1 eV, or by 0.3 for an early metal's d and 0.7 for a metal's p."}, "notes": ["Our DFT code projects the states on free atoms' orbitals, made orthogonal by Löwdin's method, and our own script averages over energy, so counts and shares are approximate.", "A shell's centre is the mean energy of the middle 80% of its filled states, over all its element's atoms, and its marks are the means around their 10% and 90% points. Its count includes its share of the bonds, so a formally empty shell has one too.", "The shares of the highest filled and the lowest empty state are means over any states that are degenerate with them. Those within 0.3 eV can differ, since a flatter band nearby can outweigh that state.", "In reality the 5f states of Th are much changed by spin–orbit coupling and by correlation, which are left out, so their figures are only a rough guide.", "The rest of the states lies in shells that aren't named, such as most elements' outer s, or in no orbital, as between the atoms. Most metals' empty p shells aren't projected on, so their neighbours' counts and shares take in part of that weight.", "The d shells of Ce and Th are wide enough to take in part of the neighbours' states, so their weight in the filled states can be too high.", "The f shell of Th is empty in the free atom, so its count is mixed in from other states, and its weight in the filled states depends much on the projection.", "These states are calculated without spin–orbit coupling, which would split Ce 4f, Th 5f and Th 6d.", "The remaining notes are on the crystal's structure and ground state.", "r²SCAN leaves the 4f electron of trivalent Ce at the Fermi level, which can make an insulator a metal. A partly filled 4f shell has several states in r²SCAN, and a calculation can end in one that is up to 0.1 eV per atom above the lowest.", "Beside the open 4f shell of trivalent Ce, Eu or Yb, the gap in r²SCAN usually opens at the 4f levels, and was 4 to 8 times too narrow in our tests on five oxides.", "r²SCAN can choose the wrong magnetic order, or give one to a crystal that really has none."], "caution": "The crystal's structure or ground state is in some doubt; see the notes after the results.", "values": {"filled_shells": {"Ce 5d": {"electrons_per_atom": 1.7, "centre_eV": null, "lower_mark_eV": null, "upper_mark_eV": -2.2}, "Ce 4f": {"electrons_per_atom": 1.2, "centre_eV": -0.33, "lower_mark_eV": -2.4, "upper_mark_eV": 0.0}, "Th 6d": {"electrons_per_atom": 2.3, "centre_eV": null, "lower_mark_eV": null, "upper_mark_eV": -2.2}, "Th 5f": {"electrons_per_atom": 0.6, "centre_eV": -2.37, "lower_mark_eV": -3.8, "upper_mark_eV": -1.4}, "S 3p": {"electrons_per_atom": 4.6, "centre_eV": -2.99, "lower_mark_eV": -4.5, "upper_mark_eV": -1.7}}, "shares_within_0.3_eV_of_the_valence_band_top_percent": {"Ce 4f": 97, "S 3p": 1, "Ce 5d": 1}, "shares_within_0.3_eV_of_the_conduction_band_bottom_percent": {"Ce 4f": 90, "Ce 5d": 6, "Th 6d": 1, "S 3p": 1, "Th 5f": 1, "the rest": 1}, "shares_of_the_highest_filled_state_percent": {"Ce 4f": 97, "S 3p": 2}, "shares_of_the_lowest_empty_state_percent": {"Ce 5d": 47, "Ce 4f": 41, "S 3p": 3, "Th 6d": 2, "Th 5f": 2, "the rest": 5}, "other_spins_edge_below_the_valence_band_top_eV": 1.0, "other_spins_edge_above_the_conduction_band_bottom_eV": 0.29, "top_and_bottom_have_opposite_spins": false}, "structure": {"cell": {"a": 12.115, "b": 8.309, "c": 7.613}, "sites": [["Ce", "8d", 0.1776, 0.0008, 0.017], ["Th", "4c", 0.009, 0.25, 0.5749], ["S", "4c", 0.0027, 0.25, 0.9573], ["S", "4c", 0.1873, 0.25, 0.3312], ["S", "4c", 0.284, 0.25, 0.8001], ["S", "8d", 0.0995, 0.542, 0.6614]], "relaxed_in": "r²SCAN", "starting_structure": "a calculated one from the Materials Project"}, "ground_state": {"method": "r²SCAN", "program": "our DFT code", "energy_above_hull_meV_per_atom": 0, "magnetic_order": "ferromagnetic", "kind_of_order_is_decided_in_this_method": false}, "notes_on_the_results": {"notes": ["Part of Ce 5d lies far down, among the s bands, which pull its lower mark down to −12.2 eV, and can pull its centre too, which comes out at −4.27 eV, so neither is given as a value.", "Part of Th 6d lies far down, among the s bands, which pull its lower mark down to −12.6 eV, and can pull its centre too, which comes out at −4.76 eV, so neither is given as a value.", "Energies are from the valence-band top, and states are counted down to −12 eV, or −17 for Ce 5d, Th 6d and S 3p. A shell may have gaps between its marks, so its centre is a mean and needn't be a level. Weight in a distant band can pull a mark far out, and the centre too.", "The remaining notes are on the crystal's structure and ground state.", "The magnetic order is undecided, since the runs disagree on how the lowest states rank."]}, "run_times": {"this_property": ["Our DFT code, r²SCAN single point with density of states, with its SCF unconverged (32 atoms, 48 k-points, 280-point k-mesh for the density of states, spin-polarised): 6.6 min on 16 vCPUs (AMD EPYC).", "Our DFT code, r²SCAN single point with density of states (32 atoms, 48 k-points, 280-point k-mesh for the density of states, spin-polarised): 27 min on 32 vCPUs (AMD EPYC).", "Together these used 16 vCPU-hours."]}}